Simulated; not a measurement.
{"formula": "BiAsS3", "space_group": "Pnma", "property": "effective masses", "method": {"name": "r²SCAN+rVV10 without spin–orbit coupling or phonons, as the bare bands' conductivity masses, averaged over each edge's carriers at 300 K", "program": "The DFT code and BoltzTraP2 26.3.1", "known_error": "In our tests on two lead chalcogenides, of whose gaps spin–orbit coupling takes much, masses without it were about four times the measured ones or more."}, "notes": ["A carrier's mass is the harmonic mean over directions.", "The distance to the next band is the least at one k-point, among the states within 0.1 eV of the edge.", "The remaining notes are on the crystal's structure and ground state.", "The ground state's two gaps alone don't show whether spin–orbit coupling has inverted the bands.", "Without spin–orbit coupling, the gap in r²SCAN+rVV10 of a compound of Pb, Bi or Po can be far wider than the real one, as it is in PbTe and Bi₂Te₃.", "With spin–orbit coupling a gap in r²SCAN+rVV10 is usually too narrow, unless the bands are inverted, so it needn't be nearer the real one than the gap without."], "caution": "Some of these results are doubtful; see the notes after them.", "values": {"electron_mass_mₑ": 0.37, "electron_masses_by_direction_mₑ": {"along a": 0.32, "along b": 0.37, "along c": 0.43}, "electron_density_of_states_mass_mₑ": 0.35, "effective_density_of_conduction_states_at_300_K_per_cm3": 5.2e+18, "conduction_bottom_at": "Γ", "distance_to_the_next_conduction_band_eV": 0.19, "hole_mass_mₑ": 0.55, "hole_masses_by_direction_mₑ": {"along c": 0.37, "along b": 0.58, "along a": 0.93}, "hole_density_of_states_mass_mₑ": 0.6, "effective_density_of_valence_states_at_300_K_per_cm3": 1.2e+19, "valence_top_at": "Γ", "distance_to_the_next_valence_band_eV": 0.05}, "structure": {"cell": {"a": 7.889, "b": 9.791, "c": 6.417}, "sites": [["Bi", "4a", 0, 0, 0], ["As", "4c", 0.0192, 0.25, 0.483], ["S", "4c", 0.1103, 0.25, 0.8186], ["S", "8d", 0.1764, 0.0733, 0.3614]], "relaxed_in": "r²SCAN+rVV10", "starting_structure": "a calculated one from the Alexandria database"}, "ground_state": {"method": "r²SCAN+rVV10", "program": "dft", "energy_above_hull_meV_per_atom": 45, "magnetic_order": "none"}, "notes_on_the_results": {"notes": ["Spin–orbit coupling, which is left out, takes much of HSE06's gap, so the real masses may be far from these, and even several times lighter.", "Spin–orbit coupling may invert these bands, which would make these masses false.", "The remaining notes are on the crystal's structure and ground state.", "The crystal's relaxation began in space group Pna2_1 with 20 atoms in the primitive cell, and ended within 0.03 Å of the higher symmetry of space group Pnma."]}, "run_times": {"this_property": ["r²SCAN+rVV10 single point with band energies, 6 runs (20 atoms, 54 k-points): from 20 s (bands at 30 k-points) to 67 s (bands at 254 k-points) on 16 vCPUs (AMD EPYC), summing to 4.8 min.", "BoltzTraP2, band interpolation and Boltzmann transport (20 atoms, 6 bands, 454 irreducible k-points): 10 s on 4 vCPUs (AMD EPYC).", "Together these used 78 vCPU-minutes."]}}